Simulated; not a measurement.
{"formula": "Li2PbGeS4", "space_group": "I-42m", "property": "relaxed structure and ground state", "method": {"name": "rVV10", "program": "VASP 6.6.1", "in_general": "The crystal is relaxed with density functional theory in VASP, a plane-wave PAW code, using rVV10, a nonlocal van der Waals functional, with spin. DFT starts from a learned potential's guess (PET-MAD or PET-OMat) where that lies near the starting structure, and from the starting structure too where the guess goes far. A few collinear magnetic orders are tried wherever a moment survives, and the relaxation keeps the starting symmetry unless such an order lowers it. All this is at 0 K, for perfectly ordered crystals, without zero-point energy, spin–orbit coupling or a Hubbard U. VASP gives the energies, forces and stresses, and our own optimiser moves the atoms and the cell, with the stress corrected for the finite cutoff.", "caveats": ["Spin–orbit coupling, which is left out, may narrow this gap. In our tests on 186 insulators with lead, pooled over methods from PBE and r²SCAN to hybrids and G₀W₀, it took 0.3 eV off the gap in the median, and up to 1.4."]}, "values": {"volume_Å3_per_atom": 21.4, "density_g_per_cm3": 4.09, "formation_energy_eV_per_atom": -0.887, "band_gap_eV": 2.08, "least_direct_gap_eV": 2.2, "magnetic_order": "none"}, "structure": {"cell": {"a": 6.546, "c": 7.99}, "sites": [["Li", "4d", 0, 0.5, 0.25], ["Pb", "2a", 0, 0, 0], ["Ge", "2b", 0, 0, 0.5], ["S", "8i", 0.1993, 0.1993, 0.3378]], "relaxed_in": "rVV10", "starting_structure": "a measured one from the Crystallography Open Database", "before_relaxation": {"space_group": "I-42m", "cell": {"a": 6.522, "c": 7.76}, "sites": [["Li", "4d", 0, 0.5, 0.25], ["Pb", "2a", 0, 0, 0], ["Ge", "2b", 0, 0, 0.5], ["S", "8i", 0.197, 0.197, 0.3376]]}}, "measured": ["Measured at an unlisted temperature: a = 6.522 Å and c = 7.760 Å (Aitken et al., Chemistry of Materials, 2001; COD 4002652). The relaxed volume is 3.7% larger. In the measured cell, the relaxed fractional coordinates put every atom within 0.03 Å of its measured place."], "notes_on_the_results": {"notes": ["Relaxed Li₂PbGeS₄: space group I-42m, 8 atoms in the primitive cell, 21.40 Å³ per atom, 4.09 g/cm³", "Neighbours: Li has 4 S at 2.46 Å [LiS₄, with angles of 95 and 147°]. Pb has 8 S (4 at 3.07 and 4 at 3.27 Å) [PbS₈ triangular dodecahedron]. Ge has 4 S at 2.26 Å [GeS₄ tetrahedron]. S has 1 Ge at 2.26 Å, 2 Li at 2.46 Å and 2 Pb at 3.07 and 3.27 Å. The shortest Li–Pb distance is 3.83 Å, Li–Ge 3.83 Å, Li–Li 4.00 Å and Pb–Ge 4.00 Å.", "Formation energy: −0.887 eV per atom, from bcc Li (space group Im-3m), fcc Pb (space group Fm-3m), Ge (space group Fd-3m) and orthorhombic S₈ (space group Fddd).", "Magnetism: no moments survive from a start with parallel spins.", "Band gap (rVV10): 2.08 eV, indirect, from the zone-boundary point k = (0.5, 0, 0.5) to a point near k = (0.29, 0.29, 0.57). The least direct gap is 2.20 eV, at a point near k = (0.69, 0, 0.18). Spin–orbit coupling, which is left out, may narrow this gap. In our tests on 186 insulators with lead, pooled over methods from PBE and r²SCAN to hybrids and G₀W₀, it took 0.3 eV off the gap in the median, and up to 1.4. Here k is in the reciprocal axes of the conventional cell."]}, "run_times": {"this_calculation": ["The learned potential PET-MAD, first guess at the structure, which DFT may not use (8 atoms): 10 s on 4 vCPUs (Intel Xeon).", "VASP, rVV10 single point (8 atoms, 3×3×3 k-mesh, spin-polarised, light settings): 28 s on 16 vCPUs (Intel Xeon).", "The learned potential PET-OMat, finite-difference Hessian to precondition DFT's relaxation, 2 runs (8 atoms): 11 s each on 4 vCPUs (AMD EPYC).", "VASP, rVV10 relaxation, 2 runs (8 atoms): 87 s (3×3×3 k-mesh, 5 steps) and 2.1 min (5×5×5 k-mesh, 4 steps) on 16 vCPUs.", "VASP, rVV10 single point with band energies (8 atoms, 75 k-points, bands at 116 k-points): 76 s on 16 vCPUs (Intel Xeon).", "Together these used 86 vCPU-minutes."]}}